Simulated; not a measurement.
{"formula": "SrTe", "space_group": "Fm-3m", "property": "the elastic constants, and the bulk, shear and Young's moduli, in a hybrid", "method": {"name": "small strains in a hybrid, starting from the crystal as relaxed in r²SCAN0", "program": "dft", "run_in": "r²SCAN0", "as_run": ["The DFT code strained the relaxed crystal in r²SCAN0. Its stresses are corrected for a coarse k-mesh by runs of r²SCAN."], "in_general": "The crystal is strained slightly along each independent direction, in the hybrid that relaxed it and its own magnetic order. Each cell's atoms are relaxed on a coarse k-mesh, and r²SCAN's change of stress on a fine one corrects for that, except in a magnetic or correlated insulator, or where a strain nearly closes r²SCAN's gap. The moduli are Hill's means at 0 K. The DFT code relaxes the crystal and each strained cell's atoms, and gives the stresses. Our own scripts combine them and fit the constants."}, "notes": ["The DFT code strained the relaxed crystal in r²SCAN0. Its stresses are corrected for a coarse k-mesh by runs of r²SCAN."], "structure": {"cell": {"a": 6.695}, "sites": [["Sr", "4a", 0, 0, 0], ["Te", "4b", 0.5, 0.5, 0.5]], "relaxed_in": "r²SCAN0", "starting_structure": "a calculated one from the Materials Project"}, "values": {"bulk_modulus_in_GPa": 36, "shear_modulus_in_GPa": 23, "Young's_modulus_in_GPa": 57}, "notes_on_the_results": {"notes": ["Elastic constants in GPa (atoms relaxed under strains of about 1%): C₁₁ = 84.3, C₁₂ = 11.5, C₄₄ = 16.9.", "A polycrystal, by Hill's mean: bulk modulus 35.8 GPa, shear modulus 23.1 GPa, Young's modulus 57.0 GPa, Poisson's ratio 0.23.", "Held at the hybrid's lattice and not its own, and with its atoms relaxed, r²SCAN gives a bulk modulus of 35.8 GPa and a shear modulus of 22.7 GPa."]}, "run_times": {"this_calculation": ["r²SCAN relaxation in a fixed cell for the elastic constants, 3 runs (2 atoms, 6×6×6 k-mesh, 1 step): 2 to 5 s each on 4 vCPUs (Intel Xeon), summing to 11 s.", "r²SCAN0 relaxation in a fixed cell for the elastic constants, 2 runs (2 atoms, 4×4×4 k-mesh, 1 step): 8 s each on 16 vCPUs (AMD EPYC).", "r²SCAN single point for the elastic constants, 4 runs (2 atoms): from 2 s (4×4×4 k-mesh) to 3 s (6×6×6 k-mesh) on 4 vCPUs (Intel Xeon), summing to 10 s.", "Together these used 5.7 vCPU-minutes."]}}